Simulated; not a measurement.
{"formula": "BiSb2", "space_group": "C2/m", "property": "relaxed structure and formation energy", "method": {"name": "r²SCAN+rVV10", "program": "our DFT code", "known_error": "On layered crystals in our tests, it missed measured formation enthalpies by 0.08 eV per atom and volumes by 1.9% on average. Its competing phases and elements may have used any of our builds. Put on one zero, their energies agreed within 0.13 meV per atom in nine of ten, but about one magnetic run in fifty ended in another state."}, "notes": ["A learned potential took the relaxation's first steps, and DFT finished it. No distortion of lower symmetry was looked for, except any that an order of spins or orbitals brings, so the crystal may be unstable against one.", "The values with spin–orbit coupling rest on a further run, with no atom moved. All the others leave it out. In our tests on six compounds, our DFT code and VASP differed by 0.01 eV per atom on average in the coupling's effect on the formation energy.", "The hull is built from a list of measured and predicted phases of these elements, in the same method. Most of those were relaxed by a learned potential and then loosely by DFT, which in a few left the potential's cell as it was.", "Without spin–orbit coupling, which lowers free atoms of Tl, Pb, Bi and Po, the cohesive energy is too high.", "A label such as Sb1 counts that element's sites, in the structure's order.", "The formation energy is relative to rhombohedral Bi and rhombohedral Sb."], "caution": "Some of these results are doubtful; see the notes after them.", "values": {"formation_energy_eV_per_atom": 0.047, "energy_above_hull_meV_per_atom": null, "cohesive_energy_eV_per_atom": 2.67, "band_gap_eV": 0.0, "states_at_fermi_level_per_eV_per_atom": null, "unenhanced_sommerfeld_coefficient_mJ_per_K2_per_mol_of_atoms": null, "density_g_per_cm3": 7.3, "volume_Å3_per_atom": 34.3, "magnetic_order": "none", "formation_energy_with_spin_orbit_eV_per_atom": 0.057, "band_gap_with_spin_orbit_eV": 0.0, "states_at_fermi_level_with_spin_orbit_per_eV_per_atom": null, "dimensions_of_bonding": 2, "is_polar": false, "nearest_neighbours_Å": {"Sb–Sb": 2.83, "Bi–Sb": 2.96}, "neighbours": {"Bi": "1 Sb at 2.96 Å and 2 Bi at 3.03 Å", "Sb1": "2 Sb at 2.89 Å and 1 Bi at 2.96 Å", "Sb2": "3 Sb (1 at 2.83 and 2 at 2.89 Å) [trigonal pyramid]"}, "lowest_mixture_of_other_formulas": null, "energy_above_that_mixture_meV_per_atom": null}, "measured": ["Measured on Sb2Bi (R-3m): density 7.864 g/cm³ (282.85 K, specific gravity of Bi-Sb alloy)."], "structure": {"cell": {"a": 12.251, "b": 4.275, "c": 8.936, "beta": 118.4}, "sites": [["Bi", "4i", 0.2363, 0, 0.3721], ["Sb", "4i", 0.0326, 0, 0.7343], ["Sb", "4i", 0.3918, 0, 0.019]], "relaxed_in": "r²SCAN+rVV10", "before_relaxation": {"source": "a calculated one from the Open Quantum Materials Database", "space_group": "C2/m", "cell": {"a": 12.232, "b": 4.332, "c": 8.912, "beta": 119.04}, "sites": [["Bi", "4i", 0.2387, 0, 0.3712], ["Sb", "4i", 0.0349, 0, 0.7362], ["Sb", "4i", 0.3871, 0, 0.0109]]}}, "notes_on_the_results": {"notes": ["The strongest bonds, judged by their lengths, form layers, and the shortest contact between those is Sb–Sb at 3.87 Å.", "Another structure of this formula, one built by analogy with a form of Y₃Bi₂Sb, in space group Cm, lies 49 meV per atom below the crystal. That structure has a formation energy of −0.002 eV per atom and 32.5 Å³ per atom, and is listed with 6 atoms in its primitive cell. On its own mesh of k-points, that structure's gap is zero in r²SCAN+rVV10.", "No moments survive from a start with parallel spins.", "Any gap is under 0.05 eV, as the valence and conduction bands touch or nearly do.", "With spin–orbit coupling it has no gap, as the valence and conduction bands overlap by at least 0.08 eV. Without it there is none, as they touch.", "Its bands, in r²SCAN+rVV10, touch or overlap only slightly, and that functional can close a real gap.", "No value is given for the states at the Fermi level or the Sommerfeld coefficient, since the k-mesh may be too coarse for them."]}, "run_times": {"relaxation_and_ground_state": ["The learned potential PET-MAD, first guess at the structure, which DFT may not use (6 atoms): 12 s on 4 vCPUs (Intel Xeon).", "Our DFT code, r²SCAN+rVV10 single point, 3 runs (6 atoms): from 10 s (60 k-points, light settings) to 15 s (60 k-points, spin-polarised, light settings) on 4 vCPUs (Intel Xeon), summing to 36 s.", "Our DFT code, r²SCAN+rVV10 relaxation, 2 runs (6 atoms, 200 k-points): 10 s (4 steps) and 19 s (9 steps) on 16 vCPUs (Intel Xeon).", "Our DFT code, r²SCAN+rVV10 single point with band energies (6 atoms, 108 k-points, bands at 184 k-points): 9 s on 16 vCPUs (Intel Xeon).", "Our DFT code, r²SCAN+rVV10 single point with band energies, 3 runs (6 atoms, 108 k-points): from 12 s (bands at 10 k-points) to 19 s (bands at 40 k-points) on 4 vCPUs (Intel Xeon), summing to 45 s.", "Our DFT code, r²SCAN+rVV10 single point with density of states (6 atoms, 108 k-points, 864-point k-mesh for the density of states): 27 s on 16 vCPUs (Intel Xeon).", "Our DFT code, r²SCAN+rVV10+SOC single point with density of states (6 atoms, 108 k-points, 864-point k-mesh for the density of states): 2.6 min on 16 vCPUs (Intel Xeon).", "Our DFT code, r²SCAN+rVV10+SOC single point with band energies (6 atoms, 108 k-points, bands at 14 k-points): 12 s on 16 vCPUs (Intel Xeon).", "Together these used 68 vCPU-minutes."]}}